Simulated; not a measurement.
{"formula": "NbO(AsO4)", "space_group": "P4/n", "property": "band gap under pressure", "method": {"name": "r²SCAN, from cells of slightly less and more volume with the shape and atoms relaxed, at 0 K", "program": "dft", "known_error": "In our tests of r²SCAN on nine mostly stiff crystals without moments, the gap's dE/d ln V was on average 1.0 eV from the measured one and its dE/dP 7 meV per GPa, though a soft crystal's error per GPa can be many times that."}, "notes": ["The remaining notes are on the crystal's structure and ground state.", "In a wide-gap oxide of Ti, V, Nb, Ta, Mo or W, the gap in r²SCAN is typically 0 to 15% below the measured edge of absorption, by our tests."], "caution": "Some of these results are doubtful; see the notes after them.", "structure": {"origin_choice": 2, "cell": {"a": 6.569, "c": 4.083}, "sites": [["Nb", "2c", 0.25, 0.25, 0.2932], ["As", "2a", 0.25, 0.75, 0], ["O", "2c", 0.25, 0.25, 0.7257], ["O", "8g", 0.0464, 0.6974, 0.7675]], "relaxed_in": "r²SCAN", "starting_structure": "a calculated one, made by putting other elements into a structure from the Materials Project or the Crystallography Open Database and relaxing it with the learned potential PET-OMat"}, "values": {"gap_slope_with_pressure_meV_per_GPa": null, "gap_slope_with_log_volume_eV": null, "least_direct_gap_slope_with_log_volume_eV": 2.95, "hydrostatic_bulk_modulus_GPa": 58.5}, "ground_state": {"method": "r²SCAN", "program": "dft", "energy_above_hull_meV_per_atom": 0, "band_gap_eV": 3.66, "magnetic_order": "none"}, "notes_on_the_results": {"notes": ["With 2% less and more volume (steps of 0.02 in ln V), and the shape and atoms relaxed, the pressure changes by +1.25 and −1.09 GPa, which is a bulk modulus of 58.5 GPa. Each 1% of volume changes a by 0.30% and c by 0.39%.", "The r²SCAN gap changes by −54 meV when squeezed and by +65 meV when stretched. Those make no single slope. The squeezed side alone gives a dE/d ln V of 2.72 eV and the stretched side 3.25, and neither counts as a result.", "The least direct gap changes by −57 meV when squeezed and by +61 meV when stretched, so its dE/d ln V is 2.95 eV and its dE/dP is −50.4 meV per GPa."]}, "run_times": {"this_property": ["r²SCAN relaxation in a fixed cell, 7 runs (14 atoms, 216 k-points): from 6 s (2 steps) to 16 s (5 steps) on 16 vCPUs (AMD EPYC), summing to 81 s.", "r²SCAN single point with band energies, 3 runs (14 atoms, 48 k-points): from 8 s (bands at 29 k-points) to 12 s (bands at 41 k-points) on 4 vCPUs (AMD EPYC), summing to 31 s.", "Together these used 24 vCPU-minutes."]}}